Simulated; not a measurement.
{"formula": "ZnAs2F8", "space_group": "C2/c", "property": "spin–orbit splittings at the band edges", "method": {"name": "r²SCAN with spin–orbit coupling", "program": "dft", "known_error": "In our tests on 11 semiconductors with no atom heavier than tellurium, r²SCAN's split-off energies were typically 5% under the measured ones (in Carrier and Wei, arXiv:cond-mat/0403409), while its gaps are usually too narrow, and its spin splittings have had only one test against measurement (Sakano et al., arXiv:1205.3005)."}, "notes": ["The bands, and so the gap, were made self-consistent with spin–orbit coupling, with no atom moved.", "The crystal has an inversion, which with time reversal keeps every level twofold, so no band's spins are split.", "Coordinates of k are in the reciprocal axes of the conventional cell.", "The remaining notes are on the crystal's structure and ground state.", "The gap of a halide in r²SCAN+rVV10 is typically 25 to 35% too narrow, by our tests."], "structure": {"cell": {"a": 11.529, "b": 5.706, "c": 10.209, "beta": 113.14}, "sites": [["Zn", "4e", 0, 0.1731, 0.25], ["As", "8f", 0.1281, 0.3313, 0.6191], ["F", "8f", 0.0356, 0.357, 0.9304], ["F", "8f", 0.088, 0.1204, 0.4623], ["F", "8f", 0.1249, 0.1011, 0.7378], ["F", "8f", 0.1314, 0.3976, 0.2584]], "relaxed_in": "r²SCAN+rVV10", "starting_structure": "a calculated one from the Alexandria database"}, "values": {"r²SCAN_gap_without_the_coupling_eV": 5.37, "r²SCAN_gap_with_the_coupling_eV": 5.36, "valence_top_at": "zone-boundary point k = (1, 0, 0)", "conduction_bottom_at": "zone-boundary point k = (1, 0, 0)", "valence_spin_splitting_meV": 0, "valence_spin_splitting_coefficient_α_eV_Å": 0, "conduction_spin_splitting_meV": 0, "conduction_spin_splitting_coefficient_α_eV_Å": 0}, "ground_state": {"method": "r²SCAN+rVV10", "program": "dft", "energy_above_hull_meV_per_atom": 97, "magnetic_order": "none"}, "notes_on_the_results": {"notes": ["Without the coupling, neither edge is a threefold level that lies clear of the other bands, so no split-off energy is given."]}, "run_times": {"this_property": ["r²SCAN single point (22 atoms, 30 k-points): 11 s on 4 vCPUs (AMD EPYC).", "r²SCAN single point (22 atoms, 120 k-points): 9 s on 16 vCPUs (AMD EPYC).", "r²SCAN single point with band energies (22 atoms, 30 k-points, bands at 77 k-points): 13 s on 16 vCPUs (AMD EPYC).", "r²SCAN single point with band energies (22 atoms, 30 k-points, bands at 5 k-points): 12 s on 4 vCPUs (AMD EPYC).", "r²SCAN+SOC single point with band energies (22 atoms, 30 k-points, with a search for the band edges over many further k-points): 22 s on 16 vCPUs (AMD EPYC).", "Together these used 13 vCPU-minutes."]}}